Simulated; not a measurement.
{"formula": "InAs", "space_group": "F-43m", "property": "piezoelectric response", "method": {"name": "r²SCAN+rVV10, from the Berry phases and stresses of strained cells, the Born charges and the vibrations at Γ, at 0 K, with the response to a field in r²SCAN", "program": "dft", "known_error": "In our tests of r²SCAN on three crystals like wurtzite, d₃₃ was 2 to 20% from the measured one, and a soft crystal's coefficients, or those whose electrons' and atoms' parts largely cancel, can be much further off."}, "notes": ["The coefficients are the independent ones of one domain, in Voigt's notation, with x along a and y in the plane of a and b. e is for a held strain, and d for a free crystal."], "caution": "Some of these results are doubtful; see the notes after them.", "values": {"largest_longitudinal_e_C_per_m2": null, "largest_longitudinal_d_pC_per_N": null, "largest_shear_d_pC_per_N": null, "size_of_hydrostatic_d_pC_per_N": null, "largest_longitudinal_g_mV_m_per_N": null, "largest_thickness_coupling_k2_percent": null, "largest_shear_thickness_coupling_k2_percent": null, "largest_clamped_film_e31f_C_per_m2": null, "largest_harvesting_figure_GPa": null, "e_C_per_m2": null, "d_pC_per_N": null}, "structure": {"cell": {"a": 6.083}, "sites": [["In", "4a", 0, 0, 0], ["As", "4c", 0.25, 0.25, 0.25]], "relaxed_in": "r²SCAN+rVV10", "starting_structure": "a measured one from the Crystallography Open Database"}, "ground_state": {"method": "r²SCAN+rVV10", "program": "dft", "energy_above_hull_meV_per_atom": 0, "magnetic_order": "none"}, "notes_on_the_results": {"notes": ["The numbers that follow are only as calculated, and are too unsure to count as results. In r²SCAN+rVV10 the least direct gap is only 0.13 eV, which is too small for us to rely on the response to a field.", "Piezoelectric stress coefficient: e₁₄ = −0.13 C/m². Strain coefficient, for a free crystal, as calculated but too unsure to count: d₁₄ = −3.3 pC/N.", "Elastic constants, with the atoms free and no field: C₁₁ = 84.7, C₁₂ = 48.0 and C₄₄ = 38.5 GPa.", "The longitudinal e is largest in size along [111], at −0.14 C/m². Of that, −1.02 comes from the electrons with the atoms held, and +0.88 from the atoms' shifts, which follow the vibration at 214 cm⁻¹ (61% As and 39% In, by kinetic energy).", "A plate's most nearly longitudinal thickness vibration has a coupling k² of up to 0.1%, with the plate's normal along [111]. Along it, the static permittivity with the cell held is 16.6, and the stiffness against stretching is 112 GPa. A shear thickness vibration's k² is up to 0.3%, with the normal along [110].", "In a film that its substrate holds in the plane, the transverse coefficient e₃₁,f, which is the charge on its faces for a stretch in the plane, is up to 0.13 C/m² in size, with the film's normal along [001]. The harvesting figure e₃₁,f²/ε is up to 0.1 GPa, with the normal along [001], where the film's relative permittivity is 16.6.", "In size, the largest longitudinal d is 1.9 pC/N, along [111]. The largest voltage coefficient g of a plate with electrodes on its faces, which is d over the free crystal's permittivity, both along its normal, is 12.7 mV m/N, along [111]. The largest shear coefficient of any cut is 3.3 pC/N in size, with the field along [001], and the shear in the plane normal to the field. The crystal isn't polar, so an equal pressure on all sides gives no polarisation.", "The electrons' and the atoms' parts largely cancel, so e and the figures that follow from it are rough.", "The remaining notes are on the crystal's structure and ground state.", "In r²SCAN+rVV10, a gap as narrow as this crystal's is often half the real one, or less."]}, "run_times": {"this_property": ["r²SCAN+rVV10 finite-difference Γ-point phonons with their ground state (2 atoms, 9×9×9 k-mesh): 21 s on 4 vCPUs (Intel Xeon).", "r²SCAN DFPT permittivity and Born charges with their ground state (2 atoms, 9×9×9 k-mesh, 12×12×12 k-mesh for the field's response in a reduced basis): 43 s on 4 vCPUs (Intel Xeon).", "r²SCAN+rVV10 single point with Berry-phase polarisation, 3 runs (2 atoms, 11×11×11 k-mesh): 10 to 24 s each on 4 vCPUs (Intel Xeon), summing to 58 s.", "Together these used 8.1 vCPU-minutes."]}}